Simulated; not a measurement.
{"film": "amorphous In–Hf–Zn oxide (In:Hf:Zn = 3:1:2)", "defect": "one H in an oxygen vacancy", "series": "Single H atoms in oxygen vacancies in amorphous In–Hf–Zn oxide (In:Hf:Zn = 3:1:2), from site to site", "method": "Plane-wave PAW DFT in our DFT code, at the one k-point (¼, ¼, ¼) and at the film's own fixed lattice. r²SCAN found the structures, with the middle of a smooth cutoff at 330 eV in the searches and then at 540 eV. HSE06, DD-PBE0 and HISS are single points at those structures, at 510 eV. DD-PBE0 has 1/ε∞ = 0.251 of exact exchange, by the film's calculated ε∞, and HISS is a double range-separated hybrid. An even number of electrons was relaxed without spin, and then tested for a lower magnetic state in r²SCAN, but in the hybrids only at saddles with a narrow gap. \"HSE06, relaxed\" is no single point, but has each structure converged again in HSE06. At each charge DFT relaxed starting structures about the site, and for a full shell that stayed there a learned potential proposed more. The lowest form at the site was taken, which needn't be the lowest in the cell. Where hops were searched, it then settled, step by step, into any lower minimum that it reaches with its electrons kept, either over less than 0.2 eV or, if that minimum is no hop away, by a way no higher than its lowest hop. Values are for the settled form unless they say otherwise. Only forms with the H on metal were searched, and a hydroxyl beside trapped electrons may lie lower, as one did by 1.1 eV in r²SCAN in a cell of amorphous SnO₂. Further electrons count as the defect's if a metal within 4.2 Å of the H has a good share of them, so their trap may be a new bond beside it. Some starts at −1 moved metals, an O or the H by 1 to 3 Å to make room for one, and how fast such a form arises is unknown. The learned potential followed up only the first round of those starts, and only where that gave a new or lower form. A formation energy has the Fermi level at the conduction edge, counts O from ½O₂ and H from ½H₂ at rest, and has Kumagai and Oba's correction for a charge's images. A level (q/q′) is the Fermi level at which those charges tie. Levels are counted from the same method's conduction edge in the perfect cell, with its atoms at rest, so a negative one is in the gap and a positive one in the band. That edge is at Γ, from a 2×2×2 mesh. Electrons that spread over more than a quarter of the atoms are the band's, and give no value. Atoms' shares and charges, lengths and harmonic wavenumbers are r²SCAN's. A free energy adds the ideal gas and three modes for each atom that comes or goes, and no other change in the film's vibrations or edges. To see whether the glass itself had relaxed, each full shell's form was undone, with any missing O put back in the best of up to 25 holes. A form one hop away wasn't, and may include such a gain. It's the end of one of the lowest few hops, and others may end lower. A metal counts as bonded to O and to H within 2.65 and 2.45 Å for In, 2.75 and 2.45 Å for Hf and 2.5 and 2.25 Å for Zn. A bond to O is broken or made if it passes that by 0.15 Å on both sides. Coordinates are in Å from the O, the vacant site, the H or the middle of two H.", "film's_making": "The film is modelled by 6 cubic and periodic cells of 145 atoms, with no surface and no hydrogen of their own. They're fully oxidised (In at +3, Hf at +4, Zn at +2), so no cation dopes them, and they have no carriers. A learned potential cooled each from a melt, at 30 K/ps from 1,900 to 700 K, at no pressure. Its cations began mixed at random, and cells so small can't show whether they would separate. 1 more of this film's cells was dropped for beginning to crystallise. r²SCAN relaxed the cells to zero pressure, though a cube keeps a shear stress, mostly of 1 to 2 GPa, and aged them: it put a vacancy (neutral, and +2) or a proton at each O, or a hydride beside each metal atom, relaxed, undid that and relaxed again, and kept forms that were over 0.04 eV lower with no O–O or metal–metal bond. A wider search can still find lower ones. A sputtered or ALD film isn't made so, and its structure may differ.", "known_errors": "A random sample of defects was repeated, across some tens of amorphous oxides of In or Sn with various other cations. At the same structures, 34 r²SCAN levels differed in VASP by 0.03 eV, and 70 formation energies by 0.05 (root mean squares; 2 and 4% of the gap). From each method's conduction edge, 136 levels lay on average 0.53 eV higher in r²SCAN than in the RPA with G₀W₀'s edge, and 0.38 higher in HSE06 (20 and 14% of G₀W₀'s gap). DD-PBE0's and HISS's differed from the RPA's by 2 and 4% of it (root mean squares), though their gaps are 19 and 23% wider. None of those was a one-electron level, or that of a hydroxyl's own search. The following tests are of the same methods in amorphous In–Ga–Zn oxides, and not in this film. At 34 sites r²SCAN's search was repeated with twice the effort and another seed. Of their 60 forms, 49 kept their energy within 0.05 eV. Seven came out lower, by up to 0.4 eV (about 30% of r²SCAN's gap), and four higher, by up to 0.75. Forms in five compositions were relaxed again in cells eight times as large, in r²SCAN at the lower cutoff and with no new search. Some bare vacancies then gave their electrons to the band, and fell by 0.4 to 1.5 eV (30% of r²SCAN's gap or more), so the small cell can hold forms that a film wouldn't. They were all three neutral ones whose filled level lay within 0.3 eV of the conduction edge, three of 13 from there to 0.7, and seven of nine at +1 within 0.6, but none of 13 deeper forms. With electrons kept at the defect, 39 levels moved by 0.05 eV (root mean square; 4% of that gap), and 81 formation energies by 0.06, but 20 others, in which more than five atoms move over 0.5 Å, by 0.18 (15%). Those tests were made before starts that rearrange the film were added at −1. With about twice the starts, that form's energy then stayed within 0.05 eV at 11 of 16 sites, fell at two, by up to 0.7 eV (about half of r²SCAN's gap), and rose at three, by up to 0.5. In cells eight times as large, 20 forms with two electrons trapped beside one H were relaxed again too. Five of the nine whose filled level lay over r²SCAN's conduction edge or within 0.3 eV of it gave them to the band, but none of 11 deeper ones. With their electrons kept, their levels moved by 0.05 eV (root mean square; 3% of r²SCAN's gap).", "lab_check": "Nothing that this method gives for defects in this film has been checked against measurements. Against six measured amorphous oxides with Sn or Mg, HSE06's gaps were on average 31% too narrow, and HISS's and DD-PBE0's 12 and 15% off (root mean squares). What follows is of the same method in oxides of In, Ga and Zn alone. We found no measured thermodynamic level or formation energy of this defect in an amorphous film, so those and their trends with composition are unchecked. In crystalline ZnO, r²SCAN makes H on an O site a shallow donor, as is observed. Five of hydrogen's harmonic wavenumbers in crystalline ZnO and In₂O₃ were 5.3% from measured ones in r²SCAN (root mean square, with the stretches' anharmonicity taken out), which just misses our bar of 5%. This defect's two were 8% low and 5% high. HSE06's gap of amorphous InGaZnO₄ is 21% under measured ones, and DD-PBE0's and HISS's are 8 to 9% over.", "cell": {"atoms": "In30 Hf10 Zn20 O85", "side_Å": 12.21, "film's_density_g/cm³": 7.16}, "site": "cell 2, site 131 (In2HfZn), an O that was chosen at random, apart from its cell's others", "that_O_in_the_perfect_film": {"its_metals_(and_how_many_O_each_has)": "Zn at 1.93 Å (4 O), In at 2.13 Å (6 O), In at 2.15 Å (6 O), Hf at 2.29 Å (6 O)", "Bader_charge_e": -1.32, "electron's_potential_energy_over_the_mean_at_O_eV": -0.29, "atoms_within_3.5_Å_xyz": "O 0.00 0.00 0.00; Zn -0.86 0.96 1.44; In 1.69 0.66 -1.11; In -1.84 -0.35 -1.06; Hf 0.46 -2.24 0.21; O 2.13 -1.46 -0.83; O -0.51 -2.18 -1.72; O -1.39 -2.21 1.13; O -2.80 0.27 0.70; O 2.11 2.19 0.65; O -1.05 2.86 1.00; O 1.25 -2.18 2.04; O 0.83 2.53 -1.88; O -1.29 0.32 -3.02; Zn 0.60 3.31 0.00; O -1.52 0.07 3.03"}, "cell's_gap_eV": {"r²SCAN": 1.65, "HSE06": 2.68, "DD-PBE0": 3.4, "HISS": 3.58, "HSE06, relaxed": 2.74}, "calculated_static_permittivity_in_the_correction": 17.2, "charges": [{"charge": "+1", "starting_structures": "25", "hydrogen_is": "H on metal", "hydrogen": [{"nearest_O_Å": 2.682, "its_metals": "In at 1.91 Å (5 O), In at 1.99 Å (5 O)", "Bader_charge_e": -0.49}], "from_the_chosen_site_Å": 0.45, "film's_change": {"furthest_move": "O by 1.07 Å", "move_over_0.5_Å": "10 O, 3 In, 4 Zn and 1 Hf", "bonds_broken": "8 In–O and 4 Zn–O", "bonds_made": "6 In–O and 7 Zn–O"}, "atoms_within_3.5_Å_xyz": "H 0.00 0.00 0.00; In 1.61 0.84 -0.61; In -1.86 -0.48 -0.53; O 1.23 2.00 1.30; Hf 0.16 -2.68 0.38; O -0.80 -2.16 -1.43; Zn -0.51 1.55 2.25; O -1.58 -1.92 1.25; O 1.84 -2.15 -0.64; O -1.51 0.42 -2.52; O 1.32 0.17 -2.79; O 0.77 2.63 -1.49; O 3.01 -0.01 0.89; O -3.06 0.59 0.67; O 1.01 -2.32 2.16; In -0.27 -1.21 -3.20; O -1.71 0.30 3.03; Zn 0.37 3.47 0.27", "H's_wavenumbers_cm⁻¹": [1390, 765, 644], "formation_energy_eV": {"r²SCAN": 3.62, "HSE06": 3.65, "DD-PBE0": 3.99, "HISS": 4.25, "HSE06, relaxed": 3.7}, "of_which_the_images'_correction_in_r²SCAN_eV": 0.05, "to_add_for_a_free_energy_eV": {"note": "Those two gases can't be in equilibrium together. In H₂, water sets a far lower potential for O, which wasn't calculated."}}, {"charge": "0", "starting_structures": "8, of which 5 gave electrons to the conduction band", "hydrogen_is": "H on metal", "hydrogen": [{"nearest_O_Å": 2.721, "its_metals": "In at 1.94 Å (5 O), In at 1.97 Å (5 O)", "Bader_charge_e": -0.51}], "trapped_electrons": {"of_the_highest_filled_level": "In with 4 O has 21% (and gains 0.46 e), Zn with 3 O has 19% (and gains 0.27 e)", "closest_of_those_metals": "In–Zn at 2.88 Å, against 4.55 in the perfect film"}, "from_the_chosen_site_Å": 0.43, "film's_change": {"furthest_move": "In by 1.75 Å", "move_over_0.5_Å": "2 In, 15 O, 3 Zn and 1 Hf", "bonds_broken": "7 In–O and 4 Zn–O", "bonds_made": "5 In–O and 5 Zn–O"}, "trapped_electrons'_Kohn–Sham_level_eV": {"r²SCAN": -0.47, "HSE06": -1.03, "DD-PBE0": -1.72, "HISS": -1.64, "HSE06, relaxed": -1.02}, "formation_energy_eV": {"r²SCAN": 6.24, "HSE06": 6.06, "DD-PBE0": 6.09, "HISS": 6.43, "HSE06, relaxed": 6.05}}, {"charge": "−1", "starting_structures": "102, of which 53 gave electrons to the conduction band, 9 trapped their charge elsewhere in the film and 8 went to another place or bonding", "hydrogen_is": "H on metal", "hydrogen": [{"nearest_O_Å": 2.682, "its_metals": "In at 1.87 Å (5 O), In at 2.13 Å (5 O)", "Bader_charge_e": -0.49}], "trapped_electrons": {"of_the_highest_filled_level": "In with 4 O has 28% (and gains 0.88 e), Zn with 3 O has 15% (and gains 0.25 e)", "closest_of_those_metals": "In–Zn at 2.85 Å, against 4.07 in the perfect film"}, "from_the_chosen_site_Å": 0.43, "film's_change": {"furthest_move": "O by 1.96 Å", "move_over_0.5_Å": "10 O, 2 In, 3 Zn and 1 Hf", "bonds_broken": "7 In–O and 3 Zn–O", "bonds_made": "6 In–O and 9 Zn–O"}, "atoms_within_3.5_Å_xyz": "H 0.00 0.00 0.00; In 1.61 0.48 -0.82; In -1.99 -0.56 -0.52; O -0.74 -2.08 -1.52; Hf 0.17 -2.67 0.32; O 1.14 2.05 1.35; Zn -0.57 1.54 2.21; O -1.59 -1.97 1.19; O 1.90 -2.10 -0.56; O -1.79 0.50 -2.35; O 0.97 0.41 -2.89; O 3.07 0.14 0.84; O 0.98 -2.29 2.12; Zn 0.18 3.28 0.06; O -3.31 0.36 0.68; O -1.73 0.26 2.97", "H's_wavenumbers_cm⁻¹": [1296, 808, 636], "trapped_electrons'_Kohn–Sham_level_eV": {"r²SCAN": -0.7, "HSE06": -1.27, "DD-PBE0": -1.95, "HISS": -1.77, "HSE06, relaxed": -1.29}, "formation_energy_eV": {"r²SCAN": 5.04, "HSE06": 4.67, "DD-PBE0": 4.37, "HISS": 4.79, "HSE06, relaxed": 4.62}, "of_which_the_images'_correction_in_r²SCAN_eV": 0.08, "to_add_for_a_free_energy_eV": {"note": "Those two gases can't be in equilibrium together. In H₂, water sets a far lower potential for O, which wasn't calculated."}}], "level_(+1/−1)_from_the_conduction_edge_eV": {"r²SCAN": 0.71, "HSE06": 0.51, "DD-PBE0": 0.19, "HISS": 0.27, "HSE06, relaxed": 0.46}, "stable_charge_at_the_conduction_edge,_before_any_hop": {"r²SCAN": "+1", "HSE06": "+1", "DD-PBE0": "+1", "HISS": "+1", "HSE06, relaxed": "+1"}, "those_methods_agree_on_it": true, "formation_energy_of_this_site's_vacancy_with_no_H,_before_any_settling_elsewhere,_by_charge_eV": {"+2": {"r²SCAN": 3.95, "HSE06": 4.18, "DD-PBE0": 4.85, "HISS": 5.34, "HSE06, relaxed": 4.26}, "0": {"r²SCAN": 4.35, "HSE06": 4.12, "DD-PBE0": 4.14, "HISS": 4.6, "HSE06, relaxed": 4.12}}, "energy_of_filling_it_from_H₂,_for_each_H,_with_electrons_at_the_conduction_edge_eV": {"from charge 0 to +1": {"r²SCAN": -0.73, "HSE06": -0.47, "DD-PBE0": -0.16, "HISS": -0.35, "HSE06, relaxed": -0.42}, "from charge +2 to +1": {"r²SCAN": -0.33, "HSE06": -0.53, "DD-PBE0": -0.87, "HISS": -1.09, "HSE06, relaxed": -0.56}}, "repeats": [{"method": "r²SCAN in VASP 6.6.1, with its usual PAW potentials (In_d, Hf_pv, Zn, O and H), at 600 eV and at the same k-point and structures. Where a filled level lies within 0.5 eV of the conduction edge, the lower of a singlet and a triplet is taken. A charged cell's PBEsol start warns of BRMIX, as it begins from neutral atoms. The gases, the alignment, the gap and the edge are VASP's own, the last two from a run at Γ alone.", "cell's_gap_eV": 1.64, "formation_energy_by_charge_eV": {"+1": 3.69, "−1": 5.03}, "level_(+1/−1)_from_the_conduction_edge_eV": 0.67}], "notes": ["At charge +1, the film doesn't go back once the defect is undone, but in r²SCAN stays 0.09 eV over where it began.", "At charge 0, in r²SCAN, the highest filled level lies over the conduction edge or within 0.6 eV of it, so in a larger cell the band may take its electrons.", "At charge 0, the form given is a separate and much higher structure, and not the lowest charge's form with one electron fewer, so no level is taken from it.", "At charge −1, a start whose charge was trapped further off, and so doesn't count as this defect's, lay 0.3 eV lower in the search.", "At charge −1, the film doesn't go back once the defect is undone, but in r²SCAN stays 0.92 eV over where it began."], "note_on_the_runs": "A run of rough relaxations has up to four, with the time of all and the steps of the longest.", "run_times": ["rough r²SCAN relaxations of a search, in our DFT code, 67 runs (145 atoms): 67 to 1,977 s each on 4 vCPUs (AMD EPYC, AMD EPYC 9755, Intel Xeon).", "relaxations with a learned potential, and not DFT, 2 runs (145 atoms): 8 to 14 s each on one shared H100.", "r²SCAN relaxation and single point, in our DFT code, 7 runs (145 atoms): 188 to 655 s each on 8 vCPUs (AMD EPYC, AMD EPYC 9755, Intel Xeon).", "single points in HSE06, DD-PBE0, HISS, with the search for lower states, in our DFT code, 5 runs (145 atoms): 43 to 163 s each on one H100.", "HSE06 relaxation and single point, in our DFT code, 5 runs (145 atoms): 22 to 59 s each on one H100.", "r²SCAN force constants by finite differences, in our DFT code, 3 runs (145 atoms): 247 to 467 s each on 8 vCPUs (AMD EPYC, AMD EPYC 9755, Intel Xeon).", "the molecule O₂ in each method, in our DFT code (2 atoms): 559 s on 8 vCPUs (Intel Xeon).", "the molecule H₂ in each method, in our DFT code (2 atoms): 128 s on 8 vCPUs (AMD EPYC).", "single points in r²SCAN, HSE06, DD-PBE0, HISS, with the search for lower states, in our DFT code (145 atoms): 2,142 s on 32 vCPUs (AMD EPYC).", "single points in HSE06, with the search for lower states, in our DFT code (145 atoms): 621 s on 32 vCPUs (AMD EPYC)."]}